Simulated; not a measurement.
{"formula": "Sr2CoZrO6", "space_group": "Fm-3m", "property": "altermagnetism and spin splitting", "method": {"name": "r²SCAN+U (U = 2.3 eV on Co)", "program": "dft", "known_error": "Its classing of a given order agreed with a second analysis for all 137 antiferromagnets in our tests, so it is as sure as the calculated order and structure."}, "notes": ["In the calculated order, spins are opposed in half of the Co–Co pairs at 5.56 Å and in all at 7.86 Å. The real crystal's pattern can be another.", "The remaining notes are on the crystal's structure and ground state.", "In our tests on oxides, the gap in r²SCAN with a U missed measured ones by 0.5 eV on average, and was about as often too wide as too narrow.", "r²SCAN+U can choose the wrong magnetic order, or give one to a crystal that really has none."], "structure": {"cell": {"a": 7.863}, "sites": [["Sr", "8c", 0.25, 0.25, 0.25], ["Co", "4a", 0, 0, 0], ["Zr", "4b", 0.5, 0.5, 0.5], ["O", "24e", 0.2381, 0, 0]], "relaxed_in": "r²SCAN+U (U = 2.3 eV on Co)", "starting_structure": "a calculated one from the Alexandria database"}, "values": {"is_altermagnet": false, "largest_spin_moment_within_a_sphere_μB": 0.97}, "ground_state": {"method": "r²SCAN+U", "program": "dft", "energy_above_hull_meV_per_atom": 33, "magnetic_order": "antiferromagnetic"}, "notes_on_the_results": {"notes": ["It isn't an altermagnet, since a translation takes one spin's atoms to the other's, which makes the two spins' bands the same at every k-point. None of the orders that were searched is one."]}}